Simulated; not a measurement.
{"formula": "Y8Ru3Au2", "space_group": "Cmmm", "property": "Bader charges", "method": {"name": "r²SCAN, with Bader's analysis of the density", "program": "our DFT code", "known_error": "In our tests on over 100 crystals, our DFT code's and VASP's mean charges of an element differed by 0.01 e in the median, and by about 0.3 e at most, in perchlorates, where our DFT code's match a calculation with all the electrons."}, "notes": ["Sites are numbered by element in the order of the structure's list, and are given only where an element's atoms differ by 0.05 e or more.", "A Bader charge is not an oxidation state: in a salt it's usually smaller, and in an alloy it also counts how the atoms share the space.", "Our own script averages the atoms' charges, and gives any maximum of the density on a bond between two like atoms of a non-metal or metalloid to those atoms.", "Electrons between the atoms, as in an electride, count as an atom's unless the density has a maximum there.", "The values leave out spin–orbit coupling."], "structure": {"cell": {"a": 9.764, "b": 13.879, "c": 4.871}, "sites": [["Y", "4i", 0, 0.1161, 0], ["Y", "4i", 0, 0.3814, 0], ["Y", "8q", 0.2483, 0.383, 0.5], ["Ru", "2c", 0.5, 0, 0.5], ["Ru", "4g", 0.2508, 0, 0], ["Au", "4j", 0, 0.2498, 0.5]], "relaxed_in": "r²SCAN", "starting_structure": "a calculated one from the Alexandria database"}, "values": {"mean_charges_e": {"Y": 1.46, "Ru": -2.31, "Au": -2.38}, "charges_of_unlike_sites_e": {"Y1": 1.43, "Y2": 1.49, "Y3": 1.46, "Ru1": -1.76, "Ru2": -2.59}, "mean_basin_volumes_Å3": {"Y": 18.3, "Ru": 33.5, "Au": 41.7}}, "ground_state": {"method": "r²SCAN", "program": "our DFT code", "energy_above_hull_meV_per_atom": 66, "magnetic_order": "none"}, "run_times": {"this_property": ["Our DFT code, r²SCAN single point with Bader charges (13 atoms, 250 k-points): 20 s on 16 vCPUs (Intel Xeon)."]}}